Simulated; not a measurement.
{"formula": "ZnSnAs2", "space_group": "I-42d", "property": "relaxed structure and ground state", "method": {"name": "SCAN", "program": "VASP 6.6.1", "in_general": "The crystal is relaxed with density functional theory in VASP, a plane-wave PAW code, using SCAN, a meta-GGA functional, with spin. DFT starts from a learned potential's guess (PET-MAD or PET-OMat) where that lies near the starting structure, and from the starting structure too where the guess goes far. A few collinear magnetic orders are tried wherever a moment survives, and the relaxation keeps the starting symmetry unless such an order lowers it. All this is at 0 K, for perfectly ordered crystals, without zero-point energy, spin–orbit coupling, a Hubbard U or long-range dispersion forces. VASP gives the energies, forces and stresses, and our own optimiser moves the atoms and the cell, with the stress corrected for the finite cutoff."}, "values": {"volume_Å3_per_atom": 25.12, "density_g_per_cm3": 5.52, "formation_energy_eV_per_atom": -0.203, "band_gap_eV": 0.11, "least_direct_gap_eV": 0.11, "magnetic_order": "none"}, "structure": {"cell": {"a": 5.849, "c": 11.746}, "sites": [["Zn", "4a", 0, 0, 0], ["Sn", "4b", 0, 0, 0.5], ["As", "8d", 0.2247, 0.25, 0.125]], "relaxed_in": "SCAN", "starting_structure": "a measured one from the Crystallography Open Database", "before_relaxation": {"space_group": "I-42d", "cell": {"a": 5.851, "c": 11.702}, "sites": [["Zn", "4a", 0, 0, 0], ["Sn", "4b", 0, 0, 0.5], ["As", "8d", 0.237, 0.25, 0.125]]}}, "measured": ["Measured at an unlisted temperature: a = 5.851 Å and c = 11.702 Å (Pfister, Acta Crystallographica 16, 153, 1963; COD 2310651). The relaxed volume is 0.3% larger. In the measured cell, the relaxed fractional coordinates put every atom within 0.08 Å of its measured place."], "notes_on_the_results": {"notes": ["Relaxed ZnSnAs₂: space group I-42d, 8 atoms in the primitive cell, 25.12 Å³ per atom, 5.52 g/cm³", "Neighbours: Zn has 4 As at 2.45 Å [ZnAs₄ tetrahedron]. Sn has 4 As at 2.62 Å [SnAs₄ tetrahedron]. As has 2 Zn at 2.45 Å and 2 Sn at 2.62 Å.", "Formation energy: −0.203 eV per atom, from hcp Zn (space group P6_3/mmc), grey Sn (space group Fd-3m) and grey As (space group R-3m).", "Magnetism: no moments survive from a start with parallel spins.", "Band gap (SCAN): 0.11 eV, direct, at Γ."]}, "run_times": {"this_calculation": ["VASP, SCAN single point, 3 runs (8 atoms): from 5.2 min (32 k-points, spin-polarised, light settings) to 6.8 min (128 k-points) on 4 vCPUs, summing to 18 min.", "The learned potential PET-OMat, finite-difference Hessian to precondition DFT's relaxation (8 atoms): 10 s on 4 vCPUs (AMD EPYC).", "VASP, SCAN relaxation (8 atoms, 5×5×5 k-mesh, 3 steps): 6.2 min on 16 vCPUs (Intel Xeon).", "VASP, SCAN single point with band energies (8 atoms, 5×5×5 k-mesh, bands at 73 k-points): 4.9 min on 16 vCPUs (AMD EPYC).", "Together these used 4.2 vCPU-hours."]}}